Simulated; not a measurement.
{"formula": "MnFe2", "space_group": "C2/m", "property": "orbital make-up of the electronic states", "method": {"name": "r²SCAN, with Löwdin's projections of the states", "program": "our DFT code", "known_error": "In our tests on 61 crystals, our DFT code and VASP agreed within 0.05 eV on a centre and 1 point on a share nine times in ten, but another choice of orbitals often changes a share by 10 to 60% of itself, and typically moves a centre by 0.1 eV, or by 0.3 for an early metal's d and 0.7 for a metal's p."}, "notes": ["Our DFT code projects the states on free atoms' orbitals, made orthogonal by Löwdin's method, and our own script averages over energy, so counts and shares are approximate.", "A shell's centre is the mean energy of the middle 80% of its filled states, over all its element's atoms, and its marks are the means around their 10% and 90% points. Its count includes its share of the bonds, so a formally empty shell has one too.", "Energies are from the Fermi level, and states are counted down to −12 eV. A shell may have gaps between its marks, so its centre is a mean and needn't be a level. Weight in a distant band can pull a mark far out, and the centre too.", "Densities of states are of both spins, and are converged to about 5%, except beside narrow peaks and in dips. Those at the Fermi level are averaged over about 0.1 eV, so beside a steep edge they take in its tail.", "The rest of the states lies in shells that aren't named, such as most elements' outer s, or in no orbital, as between the atoms. Most metals' empty p shells aren't projected on, so their neighbours' counts and shares take in part of that weight.", "The remaining notes are on the crystal's structure and ground state.", "r²SCAN puts the magnetic metals Cr, Fe and Co too low in energy beside many of their compounds, so one that has been made can seem unstable, most of all where that element is among its competing phases.", "r²SCAN can give a metal moments that are too large, or that the real one lacks, and can choose the wrong order.", "r²SCAN's large moments on Mn made several metals' volumes over 5% too large in our tests."], "caution": "The crystal's structure or ground state is in some doubt; see the notes after the results.", "values": {"filled_shells": {"Mn 3d": {"electrons_per_atom": 5.7, "centre_eV": -2.78, "lower_mark_eV": -4.5, "upper_mark_eV": -0.9}, "Fe 3d": {"electrons_per_atom": 6.8, "centre_eV": -2.56, "lower_mark_eV": -4.6, "upper_mark_eV": -0.8}}, "states_at_the_fermi_level_per_eV_per_atom": 0.68, "mean_states_per_eV_per_atom_in_ranges_from_the_fermi_level": {"−1.5 to 0 eV": 1.09, "−0.3 to 0 eV": 0.7, "0 to 0.3 eV": 0.83, "0 to 1.5 eV": 0.76}, "shares_at_the_fermi_level_percent": {"Fe 3d": 54, "Mn 3d": 26, "the rest": 21}, "states_at_the_fermi_level_per_eV_per_atom_of_its_element": {"Mn 3d": 0.53, "Fe 3d": 0.55}}, "structure": {"cell": {"a": 8.894, "b": 3.026, "c": 5.768, "beta": 107.86}, "sites": [["Mn", "4i", 0.1624, 0, 0.0779], ["Fe", "4i", 0.1657, 0, 0.5779], ["Fe", "4i", 0.498, 0, 0.2653]], "relaxed_in": "r²SCAN", "starting_structure": "a calculated one from the Alexandria database"}, "ground_state": {"method": "r²SCAN", "program": "our DFT code", "energy_above_hull_meV_per_atom": 72, "magnetic_order": "antiferromagnetic"}, "notes_on_the_results": {"notes": ["Within 1.5 eV of the Fermi level the density of states, per eV and atom and averaged over about 0.1 eV, is highest (1.75) at the lower end of that range. Within 1.5 eV of the Fermi level it is lowest (0.60) at +0.95 eV.", "The remaining notes are on the crystal's structure and ground state.", "The crystal's relaxation moved far from the starting structure."]}, "run_times": {"this_property": ["Our DFT code, r²SCAN single point with density of states (12 atoms, 12×12×12 k-mesh, 23×23×23 k-mesh for the density of states, spin-polarised): 5.3 min on 16 vCPUs (AMD EPYC)."]}}